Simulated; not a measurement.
{"subject": "A step of wet etching: the Si–H bond of SiH(SiH₃)₂–H, attacked in water by HF₂⁻ with NH₄⁺, with 3 further water molecules", "context": "The cluster is a free molecule that stands for one site of silicon, with no lattice to hold it. The etchant is met in buffered HF. Clusters and etchants are crossed systematically, so this needn't be a workable etch, and one step's rate isn't a film's etch rate.", "cluster_smiles": "[SiH3][SiH:1]([SiH3])[H:2]", "etchant_smiles": "[F-:3].F.[NH4+]", "numbered_atoms": "1 is the centre, 2 leaves it, and 3 or an atom like it attacks. Protons on N, O, S and halogens are free to move, so the names are of the starting forms.", "total_charge": 0, "method": {"search": "A learned potential (OrbMol-v2), with a correction for the solvent that we fitted to DFT, searched at random for the complexes, intermediates and saddles, with protons passing directly or by way of the other molecules. It kept only paths on which the named etchant breaks the named bond, though a water may bind the centre too, and which leave the cluster's other bonds whole. So an attack by another of the molecules, on another bond or on a capping group may be faster. Most of that search ran on a quicker network that we taught to copy the potential, which then refined the lowest. All structures are closed shells, so no path by way of radicals, or of the solid's own electrons and holes, was searched.", "structures_and_vibrations": "B3LYP-D4 in PySCF, in a C-PCM continuum of water with SMD's radii (but at least 2 Å for metals), then converged the lowest candidates, followed each saddle downhill to both its ends by relaxations in short steps, and gave the vibrations, by differences of its forces. Its basis is def2-SVP on H to F, and def2-TZVP on heavier atoms without the main groups' f functions, with diffuse functions on N, chalcogens and halogens. Every structure, vibration and energy here is from DFT or beyond. ", "energies": "Final energies are single points by PySCF, in the def2-TZVPD basis with density fitting, in SMD's continuum of water at 25 °C, with SMD18's radii for Br and I and at least 2 Å for each metal. Elements past Kr have def2's scalar-relativistic core potentials, and there is no other relativity, no spin–orbit coupling and no counterpoise correction. The second continuum is C-PCM, with 1.2 times the van der Waals radii (1.32 Å for H, and at least 2.4 Å for metals) and no surface tensions. The values in a vacuum are on the same structures. There most ions with two or more negative charges don't bind their last electrons, which only the basis holds in. CCSD(T) is a composite estimate of its basis limit in a vacuum, with ωB97M-V's solvation energy added: Hartree–Fock in quadruple zeta, MP2's correlation extrapolated from triple and quadruple zeta (both by PySCF), and Psi4's DLPNO-CCSD(T) less its local MP2 in triple zeta, with its normal cut-offs, but for a tight one on pairs and looser ones on triples. The bases are jun-cc-pV(n+d)Z for H, B to F and Al to Cl, cc-pwCVnZ for the d block, and aug-cc-pwCVnZ less its highest diffuse shell for the heavier p block, with core potentials from Cu on. The d block's outer cores and the heavier p block's d shells are correlated, and other cores are frozen. On 14 small reactions of ours, the local approximation was 0.014 eV (0.6% of their mean size) from canonical CCSD(T) on average, and at most 0.04 eV (3%), and bound every complex a little too weakly.", "charges_and_bond_orders": "Charges, Wiberg's bond orders (both in intrinsic atomic orbitals) and frontier levels are ωB97M-V's in SMD. Atoms are numbered by their lines in that point's own structure, and angles are in degrees.", "free_energies": "A free energy adds to each method's energy the zero-point and thermal terms of a rigid rotor and harmonic oscillator, with Grimme's free-rotor entropy for soft modes, at 1 mol/L. Each state is the lowest arrangement that was found for it, with no symmetry number or entropy of conformers, so values are for one bond. Changes of conformer and of hydrogen bonds, the moves of protons away from an intermediate's centre or within the reactants' and products' complexes, and a metal's uptake of water are all taken to be fast.", "barriers_and_rates": "The barrier is the largest rise in free energy along the path, from the separate reactants, their complex, or any intermediate that is reached before that rise's top. B3LYP-D4, with estimated thermal terms, judges which minima off the path are so reached. But where such a minimum seemed deep enough to raise the barrier, and its way in lay within about 30 kJ/mol of that top, ωB97M-V at 25 °C settles it for all methods. Every method's barrier is along the path that is lowest by ωB97M-V, which needn't be its own lowest. Rates are Eyring's, with no tunnelling or recrossing. The continuum is that of pure water at 25 °C at every temperature, which is a rough stand-in for a hot or concentrated bath, and its own entropy is counted in the energy. Bringing molecules together costs a gas's entropy here, so a barrier from the separate reactants probably grows too fast with temperature, by roughly 15 kJ/mol in 100 K, and these rates give no reliable activation energy."}, "known_errors": "These calculations missed their check against measurements, in every method. On 31 measured rates of molecules in water, ωB97M-V's barriers are 13 kJ/mol (17%) off on average, which is over a hundredfold in rate. It orders 49 of 53 clearly different pairs of molecules' rates rightly, but its differences are about as far off as the measured ones are large. Against 19 etch rates of Si, Ge and their compounds, each taken as one site's barrier, it's 27 kJ/mol (30%) off, and orders only 16 of 21 clear pairs rightly, so it doesn't predict selectivities. Its 22 activation energies are 30 kJ/mol (51%) too low on average. No molecule tested an oxidation, fluoride's attack on Si, or any bond of Si or Ge but Si–O, and nothing tested HfO₂, ZrO₂, a low-k film or any III–V compound but AlN. For Si–Si and Si–H bonds, ωB97M-V's barriers are 4 kJ/mol (5%) off on average against five etch rates of silicon, in baths with no oxidant. In our own tests, three new searches in place of the one, with an earlier and less thorough way of following them up, moved 102 barriers by 4 kJ/mol (6%) on average, 13 of them by over 10, and by at most 26. Converging and vibrating the structures again in a triple-zeta basis on every atom moved 21 smaller cases' barriers by 1.2 kJ/mol (1.4%) on average, and by at most 4. The forces leave out the grid's response. Adding it, on a finer grid, moved 34 structures' free energies by 0.3 kJ/mol on average (0.4% of a typical barrier), and by at most 3.", "separate_reactants": {"about": "The zero of every level is the cluster alone at 1 mol/L, and the etchant together with its waters at 1 mol/L, each in the continuum. That leaves out the coming together of HF₂⁻ and NH₄⁺ from a dilute bath, whose free energy is +11 kJ/mol by ωB97M-V at 1 mol/L, from three waters round each.", "cluster": {"centre": "Si2", "centre's_charge": 0.2, "centre's_neighbours": [{"atoms": "Si2–H7", "group": "H, which leaves", "length_ang": 1.489, "bond_order": 0.96, "charge": -0.11}, {"atoms": "Si2–Si1", "group": "SiH₃", "length_ang": 2.347, "bond_order": 1.01, "charge": 0.4, "angle_from_the_leaving_atom": 110}, {"atoms": "Si2–Si3", "group": "SiH₃", "length_ang": 2.348, "bond_order": 1.01, "charge": 0.4, "angle_from_the_leaving_atom": 110}, {"atoms": "Si2–H8", "group": "H", "length_ang": 1.489, "bond_order": 0.96, "charge": -0.11, "angle_from_the_leaving_atom": 108}], "highest_filled_eV": -9.796, "lowest_empty_eV": 1.121}, "etchant_with_its_waters": {"molecules": "HF₂⁻ + NH₄⁺ + 3 H₂O", "highest_filled_eV": -11.541}}, "mechanism": "associative: the centre takes a new group, and the bond breaks afterwards", "lowest_path_found": [{"point": "the reactants' complex", "molecules": "Si₃H₈ + HF₂⁻ + NH₄⁺ + 3 H₂O", "free_energy_at_25_C_kJ_per_mol": {"ωB97M-V": 29.6, "PBE0-D3(BJ)": 29.8, "r²SCAN-D4": 29.9, "LC-ωPBE-D3(BJ)": 28.7, "CCSD(T)": 31.6, "ωB97M-V in C-PCM": 36.2}, "energy_without_thermal_terms_by_ωB97M-V_kJ_per_mol": -20.9, "centre": "Si2", "centre's_charge": 0.19, "centre's_neighbours": [{"atoms": "Si2–H4", "group": "H, which leaves", "length_ang": 1.483, "bond_order": 0.96, "charge": -0.12}, {"atoms": "Si2–Si1", "group": "SiH₃", "length_ang": 2.347, "bond_order": 1.01, "charge": 0.39, "angle_from_the_leaving_atom": 110}, {"atoms": "Si2–Si3", "group": "SiH₃", "length_ang": 2.347, "bond_order": 1.01, "charge": 0.4, "angle_from_the_leaving_atom": 110}, {"atoms": "Si2–H14", "group": "H", "length_ang": 1.489, "bond_order": 0.96, "charge": -0.11, "angle_from_the_leaving_atom": 108}]}, {"point": "saddle 1", "what": "Between the two ends of its descents, Si2–F5 forms, H18 moves from O9 to F6 and H25 moves from F5 to O9.", "unstable_mode_per_cm": "136i", "that_mode_mostly_changes": ["Si2–F5", "F5–H25", "O9–H18", "F6–H18"], "free_energy_at_25_C_kJ_per_mol": {"ωB97M-V": 75.0, "PBE0-D3(BJ)": 73.4, "r²SCAN-D4": 73.1, "LC-ωPBE-D3(BJ)": 75.8, "CCSD(T)": 89.3, "ωB97M-V in C-PCM": 81.7}, "energy_without_thermal_terms_by_ωB97M-V_kJ_per_mol": 24.8, "centre": "Si2", "centre's_charge": 0.4, "centre's_neighbours": [{"atoms": "Si2–H4", "group": "H, which leaves", "length_ang": 1.485, "bond_order": 0.92, "charge": -0.15}, {"atoms": "Si2–Si1", "group": "SiH₃", "length_ang": 2.343, "bond_order": 0.98, "charge": 0.35, "angle_from_the_leaving_atom": 120}, {"atoms": "Si2–Si3", "group": "SiH₃", "length_ang": 2.416, "bond_order": 0.89, "charge": 0.25, "angle_from_the_leaving_atom": 95}, {"atoms": "Si2–F5", "group": "F", "length_ang": 2.113, "bond_order": 0.18, "charge": -0.7, "hydrogen_bonds_accepted": 1, "angle_from_the_leaving_atom": 83}, {"atoms": "Si2–H14", "group": "H", "length_ang": 1.486, "bond_order": 0.93, "charge": -0.14, "angle_from_the_leaving_atom": 118}], "other_changing_bonds": [{"atoms": "F5–H25", "length_ang": 1.462, "bond_order": 0.18}, {"atoms": "F6–H18", "length_ang": 1.136, "bond_order": 0.41}, {"atoms": "O9–H18", "length_ang": 1.212, "bond_order": 0.42}, {"atoms": "O9–H25", "length_ang": 1.026, "bond_order": 0.65}]}, {"point": "intermediate 1", "what": "an adduct", "molecules": "Si₃H₈F⁻ + HF + NH₄⁺ + 3 H₂O", "free_energy_at_25_C_kJ_per_mol": {"ωB97M-V": 69.4, "PBE0-D3(BJ)": 68.2, "r²SCAN-D4": 66.8, "LC-ωPBE-D3(BJ)": 72.7, "CCSD(T)": 83.3, "ωB97M-V in C-PCM": 75.0}, "energy_without_thermal_terms_by_ωB97M-V_kJ_per_mol": 17.0, "centre": "Si2", "centre's_charge": 0.47, "centre's_neighbours": [{"atoms": "Si2–H4", "group": "H, which leaves", "length_ang": 1.488, "bond_order": 0.91, "charge": -0.17}, {"atoms": "Si2–Si1", "group": "SiH₃", "length_ang": 2.449, "bond_order": 0.84, "charge": 0.21, "angle_from_the_leaving_atom": 91}, {"atoms": "Si2–Si3", "group": "SiH₃", "length_ang": 2.345, "bond_order": 0.97, "charge": 0.33, "angle_from_the_leaving_atom": 121}, {"atoms": "Si2–F5", "group": "F", "length_ang": 1.949, "bond_order": 0.25, "charge": -0.68, "hydrogen_bonds_accepted": 1, "angle_from_the_leaving_atom": 85}, {"atoms": "Si2–H14", "group": "H", "length_ang": 1.489, "bond_order": 0.92, "charge": -0.16, "angle_from_the_leaving_atom": 119}]}, {"point": "saddle 2", "what": "Between the two ends of its descents, Si2–H4 breaks and H18 moves from F6 to H4.", "unstable_mode_per_cm": "244i", "that_mode_mostly_changes": ["F6–H18", "H4–H18", "Si2–H4"], "free_energy_at_25_C_kJ_per_mol": {"ωB97M-V": 83.3, "PBE0-D3(BJ)": 83.1, "r²SCAN-D4": 75.0, "LC-ωPBE-D3(BJ)": 87.7, "CCSD(T)": 94.5, "ωB97M-V in C-PCM": 88.9}, "energy_without_thermal_terms_by_ωB97M-V_kJ_per_mol": 31.4, "centre": "Si2", "centre's_charge": 0.57, "centre's_neighbours": [{"atoms": "Si2–H4", "group": "H₂, which leaves", "length_ang": 1.848, "bond_order": 0.35, "charge": -0.28}, {"atoms": "Si2–Si1", "group": "SiH₃", "length_ang": 2.339, "bond_order": 0.97, "charge": 0.38, "angle_from_the_leaving_atom": 78}, {"atoms": "Si2–Si3", "group": "SiH₃", "length_ang": 2.34, "bond_order": 0.98, "charge": 0.36, "angle_from_the_leaving_atom": 81}, {"atoms": "Si2–F5", "group": "F", "length_ang": 1.749, "bond_order": 0.42, "charge": -0.63, "hydrogen_bonds_accepted": 1, "angle_from_the_leaving_atom": 178}, {"atoms": "Si2–H14", "group": "H", "length_ang": 1.48, "bond_order": 0.92, "charge": -0.15, "angle_from_the_leaving_atom": 86}], "other_changing_bonds": [{"atoms": "H4–H18", "length_ang": 1.032, "bond_order": 0.38}, {"atoms": "F6–H18", "length_ang": 1.132, "bond_order": 0.42}]}, {"point": "the products' complex", "molecules": "Si₃H₇F₂⁻ + NH₄⁺ + H₂ + 3 H₂O", "free_energy_at_25_C_kJ_per_mol": {"ωB97M-V": -39.4, "PBE0-D3(BJ)": -20.5, "r²SCAN-D4": -31.9, "LC-ωPBE-D3(BJ)": -31.5, "CCSD(T)": -30.6, "ωB97M-V in C-PCM": -38.7}, "energy_without_thermal_terms_by_ωB97M-V_kJ_per_mol": -74.0, "centre": "Si2", "centre's_charge": 0.78, "centre's_neighbours": [{"atoms": "Si2–H4", "group": "H₂, which leaves", "length_ang": 3.733, "bond_order": 0, "charge": 0.0}, {"atoms": "Si2–Si1", "group": "SiH₃", "length_ang": 2.348, "bond_order": 0.96, "charge": 0.34}, {"atoms": "Si2–Si3", "group": "SiH₃", "length_ang": 2.347, "bond_order": 0.96, "charge": 0.35}, {"atoms": "Si2–F5", "group": "F", "length_ang": 1.73, "bond_order": 0.46, "charge": -0.67, "hydrogen_bonds_accepted": 0}, {"atoms": "Si2–F6", "group": "F", "length_ang": 2.009, "bond_order": 0.27, "charge": -0.64, "hydrogen_bonds_accepted": 2}, {"atoms": "Si2–H14", "group": "H", "length_ang": 1.484, "bond_order": 0.91, "charge": -0.16}]}], "barrier": {"at_25_C_kJ_per_mol": {"ωB97M-V": 83.3, "PBE0-D3(BJ)": 83.1, "r²SCAN-D4": 75.0, "LC-ωPBE-D3(BJ)": 87.7, "CCSD(T)": 94.5, "ωB97M-V in C-PCM": 88.9}, "range_over_the_methods_kJ_per_mol": 19.5, "that_range_as_percent_of_ωB97M-V's_barrier": 23, "by_ωB97M-V_it_runs": "from the separate reactants to saddle 2", "its_parts_by_ωB97M-V_kJ_per_mol": {"energy_in_a_vacuum": 85.8, "the_continuum": -54.4, "zero_point_energy": 1.7, "thermal_enthalpy": 0.7, "minus_T_times_entropy": 49.5}, "the_same_rise_by_the_structures'_B3LYP-D4_kJ_per_mol": 98.7}, "rates": [{"celsius": 25, "barrier_by_ωB97M-V_kJ_per_mol": 83.3, "log10_of_the_rate_per_second_with_1_mol_per_L_of_etchant_with_its_parts_together": {"ωB97M-V": -1.8, "PBE0-D3(BJ)": -1.8, "r²SCAN-D4": -0.4, "LC-ωPBE-D3(BJ)": -2.6, "CCSD(T)": -3.8, "ωB97M-V in C-PCM": -2.8}}, {"celsius": 80, "barrier_by_ωB97M-V_kJ_per_mol": 92.7, "log10_of_the_rate_per_second_with_1_mol_per_L_of_etchant_with_its_parts_together": {"ωB97M-V": -0.8, "PBE0-D3(BJ)": -0.8, "r²SCAN-D4": 0.4, "LC-ωPBE-D3(BJ)": -1.5, "CCSD(T)": -2.5, "ωB97M-V in C-PCM": -1.7}}], "net_reaction": {"about": "That bond's reaction with the neutral reagent, between separate molecules in the continuum with no explicit water, each at 1 mol/L but for water, which is pure. Against eight measured equilibria, ωB97M-V's net reactions are 28 kJ/mol (109%) too favourable for the four in which HF replaces a borate's OH, and 6 (47%) off on average for the rest. Against the NBS tables (Wagman et al., J. Phys. Chem. Ref. Data 11, Suppl. 2, 1982), ωB97M-V in SMD hydrates a lone HF 14 kJ/mol (43%) too weakly, and a water 4 kJ/mol (16%) too strongly, which by itself makes the side with HF too high.", "smiles": "F + [SiH3][SiH2][SiH3] >> F[SiH]([SiH3])[SiH3] + [H][H]", "free_energy_at_25_C_kJ_per_mol": {"ωB97M-V": -73.3, "PBE0-D3(BJ)": -63.7, "r²SCAN-D4": -78.0, "LC-ωPBE-D3(BJ)": -67.9, "CCSD(T)": -70.8, "ωB97M-V in C-PCM": -77.9}, "energy_without_thermal_terms_by_ωB97M-V_kJ_per_mol": -69.1}, "starts_in_the_search": 10317, "series": ["Si–H, with H or SiH₃ on the centre, in which what changes is the number of SiH₃ groups on the centre", "MH–H with two M′H₃ groups, in which what changes is the elements M and M′", "SiH(SiH₃)₂–H with each etchant"], "structures_ang": {"the separate cluster": ["Si 0.111 -1.782 0.814", "Si -0.860 0.305 0.353", "Si 0.521 1.559 -1.073", "H 0.327 -2.533 -0.451", "H 1.427 -1.596 1.481", "H -0.759 -2.597 1.703", "H -2.189 0.105 -0.289", "H -1.071 1.049 1.626", "H -0.070 2.893 -1.359", "H 0.709 0.839 -2.360", "H 1.854 1.757 -0.445"], "the reactants' complex": ["Si 1.823 -0.980 2.134", "Si -0.402 -0.263 1.914", "Si -1.850 -2.110 1.919", "H -0.570 0.502 0.654", "F -0.948 3.318 -0.457", "F -1.205 1.800 -2.175", "N 1.319 0.759 -1.795", "O 0.347 -1.900 -1.575", "O 1.575 2.622 0.392", "O -2.106 -0.667 -1.679", "H 2.768 0.166 2.186", "H 1.976 -1.770 3.385", "H 2.199 -1.849 0.988", "H -0.743 0.635 3.052", "H -3.261 -1.697 1.690", "H -1.775 -2.811 3.229", "H -1.460 -3.071 0.854", "H -1.092 2.624 -1.248", "H 1.156 -0.249 -1.583", "H 2.033 0.853 -2.523", "H 0.414 1.164 -2.119", "H 1.605 1.292 -0.949", "H 0.410 -2.467 -0.792", "H -0.582 -1.558 -1.579", "H 0.685 2.967 0.159", "H 2.181 3.358 0.219", "H -2.659 -0.933 -2.428", "H -1.837 0.264 -1.874"], "saddle 1": ["Si -0.603 -1.973 -1.259", "Si -1.065 -1.591 1.006", "Si -3.310 -0.771 0.653", "H -0.574 -0.360 1.677", "F 0.908 -2.251 1.376", "F 3.271 -0.157 -1.104", "N -0.290 2.178 -0.611", "O 1.158 1.835 1.837", "O 2.562 -0.410 1.120", "O 1.439 1.135 -2.526", "H 0.831 -2.098 -1.633", "H -1.282 -3.236 -1.669", "H -1.189 -0.890 -2.100", "H -1.400 -2.759 1.860", "H -4.093 -0.532 1.909", "H -4.192 -1.645 -0.186", "H -3.311 0.555 -0.052", "H 2.918 -0.286 -0.032", "H -1.194 1.692 -0.586", "H 0.322 1.760 -1.360", "H 0.184 2.084 0.312", "H -0.453 3.170 -0.812", "H 0.571 1.605 2.576", "H 1.675 2.596 2.148", "H 1.888 -1.178 1.217", "H 2.088 0.413 1.398", "H 2.125 0.614 -2.037", "H 1.016 0.500 -3.124"], "intermediate 1": ["Si -1.524 1.160 2.459", "Si -1.911 -0.196 0.457", "Si -2.019 1.694 -0.928", "H -0.636 -0.935 0.663", "F -2.146 -1.344 -1.100", "F 1.398 -3.068 -1.152", "N 2.099 -1.713 1.085", "O 1.365 0.675 -2.169", "O 0.037 -1.609 -2.389", "O 1.842 1.083 0.524", "H -0.186 1.855 2.432", "H -1.480 0.385 3.745", "H -2.484 2.279 2.742", "H -3.181 -0.791 0.958", "H -0.913 2.642 -0.611", "H -1.980 1.451 -2.398", "H -3.289 2.424 -0.641", "H 0.719 -2.361 -1.768", "H 1.455 -1.960 1.844", "H 1.843 -2.254 0.221", "H 3.055 -1.948 1.372", "H 2.030 -0.688 0.900", "H 1.493 0.903 -1.218", "H 0.981 1.464 -2.579", "H -0.844 -1.513 -1.907", "H 0.486 -0.713 -2.337", "H 2.639 1.608 0.704", "H 1.151 1.472 1.089"], "saddle 2": ["Si -2.816 1.857 1.764", "Si -1.226 0.873 0.357", "Si -0.484 2.130 -1.471", "H -0.203 2.122 1.257", "F -2.233 -0.292 -0.471", "F 1.906 1.763 1.578", "N 1.092 -2.669 0.686", "O -0.743 -2.345 -1.447", "O 2.667 -0.388 0.175", "O 1.552 -0.942 -2.384", "H -2.850 3.326 1.524", "H -4.200 1.338 1.573", "H -2.452 1.643 3.192", "H -0.320 -0.136 0.951", "H 1.000 2.185 -1.530", "H -0.975 1.631 -2.787", "H -0.975 3.527 -1.312", "H 0.800 1.936 1.408", "H 1.722 -1.840 0.575", "H 1.948 -0.681 -1.527", "H 0.628 -2.630 1.600", "H 1.640 -3.534 0.627", "H -1.416 -1.688 -1.167", "H -1.225 -3.054 -1.899", "H 3.630 -0.462 0.248", "H 2.419 0.417 0.692", "H 0.742 -1.432 -2.137", "H 0.374 -2.652 -0.073"], "the products' complex": ["Si -1.925 -0.310 0.161", "Si -0.538 -1.595 1.554", "Si 0.939 -3.141 0.586", "H -1.745 -3.277 -1.552", "F -1.734 -2.720 2.101", "F 0.863 -0.281 0.963", "N 1.597 0.363 -1.562", "O -0.191 3.841 0.188", "O -0.002 2.563 -2.208", "O 0.841 2.137 2.049", "H -1.978 1.107 0.618", "H -1.391 -0.294 -1.229", "H -3.329 -0.805 0.089", "H -0.234 -1.080 2.912", "H 1.176 -2.805 -0.846", "H 0.457 -4.550 0.637", "H 2.267 -3.104 1.262", "H 1.754 2.353 2.294", "H 1.005 1.187 -1.841", "H -2.134 -3.608 -0.987", "H 2.590 0.611 -1.627", "H 1.362 0.084 -0.581", "H 0.174 3.232 0.880", "H -1.106 4.010 0.459", "H -0.128 3.036 -1.344", "H -0.884 2.245 -2.451", "H 0.883 1.225 1.669", "H 1.411 -0.423 -2.193"]}, "run_times": ["search by a learned potential (OrbMol-v2) plus a model of solvation (28 atoms): 989 s on 32 vCPUs (Intel Xeon).", "convergence of saddles, with the descents to their ends, by B3LYP-D4 in C-PCM water, in PySCF, 3 runs (28 atoms): 536 to 854 s each on 8 vCPUs (AMD EPYC).", "relaxation of the lowest candidates by B3LYP-D4 in C-PCM water, in PySCF, 3 runs (28 atoms): 430 to 438 s each on 8 vCPUs (AMD EPYC).", "vibrations by B3LYP-D4 in C-PCM water, in PySCF, 6 runs (17 to 28 atoms): 161 to 1,489 s each on 16 vCPUs (AMD EPYC, Intel Xeon).", "search by a learned potential (OrbMol-v2) plus a model of solvation, 3 runs (11 to 17 atoms): 21 to 483 s each on 16 vCPUs (AMD EPYC).", "relaxation of the lowest candidates by B3LYP-D4 in C-PCM water, in PySCF, 5 runs (2 to 17 atoms): 12 to 150 s each on 4 vCPUs (AMD EPYC).", "vibrations by B3LYP-D4 in C-PCM water, in PySCF, 4 runs (2 to 11 atoms): 4 to 182 s each on 4 vCPUs (AMD EPYC).", "search by a learned potential (OrbMol-v2) plus a model of solvation, 2 runs (2 atoms): 11 to 13 s each on 4 vCPUs (AMD EPYC).", "def2-TZVPD single points in PySCF, in four functionals in SMD water, and in ωB97M-V also in C-PCM and a vacuum, 10 runs (2 to 28 atoms): 5 to 803 s each on 4 vCPUs (AMD EPYC, Intel Xeon)."]}